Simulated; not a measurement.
{"formula": "Bi2ScAlO6", "space_group": "P2_1/c", "property": "electronic permittivity and Born charges", "method": {"name": "HSE06 perturbation theory, with the ions held, on the structure from r²SCAN", "program": "dft", "known_error": "In our tests of HSE06 on 19 crystals without moments, the electronic permittivity was typically 2% from the measured one, and at worst 35% too low."}, "notes": ["The indices and the reflectance, at normal incidence, hold well below the gap and above the vibrations, and the polarisability is by Clausius and Mossotti's relation. A single permittivity is a mean over directions, and the single index and the reflectance follow from the mean electronic permittivity. The principal indices are listed lowest first, and the birefringence is their spread.", "Tensors have x along a and y in the plane of a and b, and a Born tensor is that of the atom at its site's listed position, with a row for each direction of the field. An element's sites are numbered in the structure's order.", "The structure's stability wasn't tested in HSE06.", "The values leave out spin–orbit coupling.", "The remaining notes are on the crystal's structure and ground state.", "With spin–orbit coupling a gap in r²SCAN is usually too narrow, so it needn't be nearer the real one than the gap without."], "caution": "Some of these results are doubtful; see the notes after them.", "structure": {"cell": {"a": 5.446, "b": 5.612, "c": 9.506, "beta": 124.83}, "sites": [["Bi", "4e", 0.2433, 0.0428, 0.7508], ["Sc", "2a", 0, 0, 0], ["Al", "2d", 0.5, 0, 0.5], ["O", "4e", 0.1676, 0.1923, 0.4555], ["O", "4e", 0.2693, 0.7126, 0.456], ["O", "4e", 0.3513, 0.0238, 0.2615]], "relaxed_in": "r²SCAN", "starting_structure": "a calculated one from the Alexandria database"}, "values": {"electronic_permittivity": 5.78, "refractive_index": 2.4, "principal_refractive_indices": [2.374, 2.41, 2.43], "birefringence": 0.056, "reflectance_below_the_gap": 0.17, "electronic_polarisability_Å3_per_formula_unit": 17.5, "electronic_permittivity_tensor": [[5.9, 0, -0.01], [0, 5.64, 0], [-0.01, 0, 5.81]], "born_charges_e": [{"site": "Bi", "mean": 5.14, "tensor": [[5.3, 0.59, -0.07], [-0.02, 4.98, 0.05], [0.07, -0.05, 5.14]]}, {"site": "Sc", "mean": 3.77, "tensor": [[3.83, -0.13, 0.41], [0.63, 3.75, 0.18], [-0.55, -0.03, 3.72]]}, {"site": "Al", "mean": 3.28, "tensor": [[3.23, -0.06, -0.29], [0.43, 3.34, -0.14], [0.38, 0, 3.25]]}, {"site": "O1", "mean": -2.93, "tensor": [[-2.74, -0.23, 0.25], [-0.2, -3.07, -0.26], [0.19, -0.3, -2.99]]}, {"site": "O2", "mean": -2.9, "tensor": [[-2.86, 0.2, -0.1], [0.21, -2.82, -0.14], [-0.07, -0.13, -3.02]]}, {"site": "O3", "mean": -2.83, "tensor": [[-3.23, 0.63, -0.15], [0.65, -2.64, -0.06], [-0.11, -0.09, -2.61]]}]}, "ground_state": {"method": "r²SCAN", "program": "dft", "energy_above_hull_meV_per_atom": 65, "magnetic_order": "none"}, "notes_on_the_results": {"notes": ["Those differ slightly, which adds to the error of any difference between the runs, and can by itself fail a check.", "The field's k-mesh was a little too coarse. So HSE06's response is corrected by two thirds of the change that r²SCAN shows from that mesh to a converged one, since HSE06's electronic permittivity changed by about that share in our tests. Uncorrected, the mean electronic permittivity is 5.64.", "The remaining notes are on the crystal's structure and ground state.", "Without spin–orbit coupling, a wide gap in r²SCAN of an oxide of Bi is typically within about 10% of the measured edge of absorption."]}, "run_times": {"this_property": ["HSE06 single point (20 atoms, 12 k-points): 9 s on 16 vCPUs (AMD EPYC).", "HSE06 DFPT permittivity and Born charges with their ground state (20 atoms, 12 k-points): 8.8 min on 16 vCPUs (Intel Xeon).", "r²SCAN DFPT permittivity and Born charges with their ground state (20 atoms, 12 k-points): 72 s on 16 vCPUs (Intel Xeon).", "r²SCAN DFPT permittivity and Born charges with their ground state (20 atoms, 36 k-points, further k-points of its own for the field's response): 16 s on 16 vCPUs (AMD EPYC).", "Together these used 2.8 vCPU-hours."]}}